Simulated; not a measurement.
{"formula": "Ba2Pt6ZnSn", "space_group": "C2/m", "property": "optical response and colour of a metal", "method": {"name": "r²SCAN", "program": "dft", "known_error": "In our tests on 21 metals, its reflectance near 633 nm missed the measured one by 4 percentage points in the median, but by 19 to 28 in copper, TiN and AuAl₂, and in an earlier test by 38 in VN."}, "notes": ["The spectrum is that of independent particles, without local fields or spin–orbit coupling. The free electrons' damping isn't calculated, but taken as 0.1 eV. The transitions between bands are smeared by 0.1 eV, and their lifetimes, which would smooth peaks and dips, are left out.", "A reflectance is a flat surface's at normal incidence, and the colour is that of its mirror reflection in daylight. They and ε are means over polarisations. The film is free-standing and has that mean ε, and the sunlight is AM1.5G. The sphere is far smaller than the wavelength, and a value for a range is a mean over photon energy.", "The lowest plasmon is taken as the first energy at which ε₁ rises through zero with an ε₂ under 2, or under 5 if that zero is sharp. The strongest peak of energy loss can lie far higher. Over 8 eV ε₁ often grazes zero, so the plasmon can be many eV wide, and another zero could have counted. Its energy hasn't been tested against measurement."], "structure": {"cell": {"a": 12.706, "b": 5.596, "c": 8.709, "beta": 132.21}, "sites": [["Ba", "4i", 0.2594, 0, 0.7075], ["Pt", "4i", 0.2469, 0, 0.1012], ["Pt", "8j", 0.0257, 0.2414, 0.7753], ["Zn", "2a", 0, 0, 0], ["Sn", "2d", 0, 0.5, 0.5]], "relaxed_in": "r²SCAN", "starting_structure": "a calculated one from the Alexandria database"}, "values": {"unscreened_plasma_energy_of_free_electrons_eV": 2.69, "least_unscreened_plasma_energy_over_polarisations_eV": 1.94, "polarisation_of_plasmon_and_onset": "in the direction in which the crystal conducts best", "lowest_plasmon_eV": 11.19, "interband_onset_eV": null, "reflectance_percent": {"450 nm": 52, "550 nm": 52, "633 nm": 51, "650 nm": 51}, "permittivity_at_633_nm": {"ε1": 4.5, "ε2": 21}, "interband_ε2": {"0.5 eV": 44, "0.75 eV": 31, "1 eV": 19, "1.25 eV": 19, "1.5 eV": 20, "2 eV": 21, "3 eV": 13, "5 eV": 4.8}, "colour_CIELAB": {"L*": 77, "a*": -1, "b*": 0, "C*": 1}, "sunlight_absorbed_by_an_opaque_piece_percent": 48, "daylight_through_a_10_nm_film_percent": 22, "width_of_hyperbolic_range_eV": 0.0, "absorption_of_a_small_sphere_in_water_um2_per_um3": {"400 to 700 nm": 15, "700 to 1350 nm": 5.2}, "mean_interband_ε2_from_800_to_2500_nm": 26}, "ground_state": {"method": "r²SCAN", "program": "dft", "energy_above_hull_meV_per_atom": 80, "magnetic_order": "none"}, "notes_on_the_results": {"notes": ["The free electrons' plasma energy is 2.69 eV (3.4 along b, 2.6 nearly perpendicular to the ab plane and 1.9 at 9° from a). The plasmon is given for light polarised in the direction in which the crystal conducts best. That polarisation's ε₁ first rises through zero at 1.14 eV, but with an ε₂ of 23 that is too damped to count as a plasmon. The lowest zero that is sharp, or has little loss, is the plasmon at 11.19 eV.", "Up to 8 eV, the mean ε₂ of the transitions between bands has a local peak of 45 at 0.5 eV. For light polarised in the direction in which the crystal conducts best, the ε₂ of the transitions between bands is already over 1 at 0.3 eV, the lowest energy that is looked at, so no onset is given. A clear window, in which it stays under 1 just above the plasmon, is looked for only where the plasmon lies under 5 eV.", "At 633 nm, depending on the polarisation, the reflectance runs from 47 to 55%, a contrast of 8 points.", "The absorption of a small sphere of it in water has no strong, clear peak between 0.5 and 5 eV, but rises to 80 μm² per μm³ by 5 eV. The sphere's plasmon needs ε₁ near −3.5 and a small ε₂.", "From 4.91 eV to 6.11 eV, ε₁ is negative for one polarisation and positive for another, and that is the widest of several such stretches. But to count as hyperbolic it has to be larger in size than ε₂ in both, and no such range is 0.05 eV wide. Within that stretch it comes nearest at 5.20 eV, where ε is −0.72 + 5.3i at 17° from c and 0.45 + 4.6i at 25° from a."]}, "run_times": {"this_property": ["r²SCAN single point with independent-particle optics (10 atoms, 288 k-points, 144-point k-mesh for the optics, 183 bands, k·p interpolation between the k-points): 2.0 min on 16 vCPUs (Intel Xeon)."]}}